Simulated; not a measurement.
{"material": "amorphous Ge₂₃Sb₂₀S₃₈Te₁₉", "family": "infrared chalcogenide glasses", "design": {"base": "S", "second": "Te", "second_percent": 19, "third": "Sb", "third_percent": 20, "fourth": "Ge", "fourth_percent": 23}, "nominal_atomic_percent": {"Ge": 23.0, "S": 38.0, "Sb": 20.0, "Te": 19.0}, "method": "One cell of this glass, which learned potentials quenched from the melt and DFT then relaxed. One cell's values scatter about the glass's. The melts were cooled under a load, which was chosen to bring six trial glasses near their measured densities. So fast a quench leaves more disorder than a real glass has, and the composition may really crystallise or unmix. VASP then calculated the cells in r²SCAN+rVV10 at one k-point, without spin. A cell counts as relaxed if no force is over 0.15 eV/Å. A learned potential proposes how the ions follow a strain or a field, and directions in which it slides are pinned. That can leave one cell's modulus a fifth too high. The moduli are Voigt's averages, an upper bound. Neighbours are counted within 0.4 Å of the sum of their covalent radii but not across four-membered rings, and their means are over the atoms. The mean bond length averages each kind of bond's median. The formation energy is from the elements' crystals and molecules, whose runs had their own cutoff and k-meshes, with no correction. The electrons' responses are plain r²SCAN's. The spectrum is of independent electrons on a finer mesh, with the empty bands raised by HSE06's shift. Tauc's line is fitted where α is 100,000 to 400,000 per cm. The index is at 1550 nm, from that spectrum alone. The index leaves out the defects' absorption, below the Tauc gap or under 0.25 eV in r²SCAN. A nearly gapless cell's index can be a fifth from the others'.", "check_against_measurements": {"summary": "Against measurements on chalcogenide films and glasses, this method's mean error, and its root-mean-square error in a change, were: density 3% low and 4% (32 cases, and 1 with no value); Young's modulus 14% low and 20% (32 cases); index 7% high and 11% (18 cases); dielectric constant κ 4% high and 24% (8 cases, and 2 with no value); Tauc gap 22% low and 29% (27 cases). Over amorphous materials of all sorts, they were 1% high and 2% for 50 bond lengths, and 1% high and 13% for 53 coordination numbers. Between like materials the Tauc gap did no better than predicting no change. There were too few cases to judge dielectric constant κ. No formation energy or thermal conductivity was compared.", "properties": {"density": {"bar": "met", "least_change_taken_as_resolved": "10%"}, "Young's modulus": {"bar": "missed, with an error in a change of 20%, against a bar of 13% and 44% for predicting no change", "least_change_taken_as_resolved": "22%"}, "refractive index": {"bar": "missed, with an error in a change of 11%, against a bar of 3.5% and 22% for predicting no change", "least_change_taken_as_resolved": "13%"}, "mean bond length": {"bar": "missed, with an error in a change of 2.7% among films, against a bar of 2% and 22% for predicting no change", "least_change_taken_as_resolved": "4%"}, "mean coordination number": {"bar": "missed, with an error in a change of 13% (15% among films), against a bar of 10% and 69% for predicting no change", "least_change_taken_as_resolved": "17%"}}, "failed": {"Tauc gap, between like materials": "an error in a change of 29%, against a bar of 9% and 24% for predicting no change"}}, "atoms_in_the_cell": {"Ge": 23, "S": 38, "Sb": 20, "Te": 19}, "density_g_per_cm3": 4.385, "youngs_modulus_gpa": 22.258, "mean_coordination": 2.7, "mean_bond_length_angstrom": 2.512, "formation_energy_ev_per_atom": -0.131, "static_dielectric_constant": 19.504, "refractive_index": 3.299, "tauc_gap_ev": 1.085, "bulk_modulus_gpa": 16.377, "shear_modulus_gpa": 8.739, "electronic_dielectric_constant": 10.044, "hse06_gap_between_levels_at_gamma_ev": 1.087, "failures": [], "structure_from_the_learned_potential": {"cubic_cell_side_angstrom": 14.271, "positions_angstrom": {"Ge": [[6.695, 12.405, 0.259], [9.244, 6.025, 4.814], [11.244, 1.556, 12.559], [9.68, 7.364, 8.635], [11.919, 12.913, 8.582], [5.8, 6.443, 10.295], [7.698, 2.467, 6.65], [11.283, 4.583, 0.341], [12.907, 13.128, 11.377], [6.633, 5.822, 7.268], [0.948, 4.513, 6.657], [1.525, 7.305, 4.161], [13.819, 10.663, 3.892], [0.478, 1.273, 5.499], [7.081, 1.628, 8.944], [1.438, 9.218, 11.329], [8.161, 5.522, 2.623], [2.596, 3.96, 2.83], [8.436, 13.202, 5.877], [3.178, 9.003, 3.516], [1.892, 11.652, 10.933], [12.305, 13.203, 4.925], [2.082, 7.109, 13.555]], "S": [[11.36, 13.621, 12.901], [1.818, 13.847, 5.352], [4.533, 9.149, 5.217], [13.134, 0.237, 9.644], [13.287, 4.984, 5.719], [7.636, 7.21, 5.838], [1.792, 12.677, 8.971], [7.424, 0.888, 5.103], [0.204, 5.534, 12.154], [1.877, 10.862, 3.262], [14.107, 8.572, 9.886], [5.985, 6.123, 2.781], [4.768, 12.517, 6.735], [0.556, 12.762, 12.409], [9.918, 8.27, 10.748], [12.544, 0.947, 5.869], [0.985, 5.838, 8.416], [0.486, 8.412, 5.732], [3.176, 7.862, 11.581], [11.012, 7.447, 4.959], [10.241, 2.046, 10.639], [12.562, 9.779, 2.163], [1.914, 2.506, 10.892], [13.371, 2.218, 12.783], [4.795, 6.611, 8.121], [7.938, 5.631, 9.106], [3.761, 9.728, 8.874], [10.169, 13.28, 4.228], [13.385, 12.894, 3.047], [7.849, 13.792, 9.078], [1.165, 2.405, 7.302], [12.033, 11.392, 10.262], [6.062, 3.946, 6.195], [0.58, 8.954, 13.383], [5.119, 4.16, 11.011], [7.882, 3.304, 2.856], [11.401, 4.432, 2.701], [8.202, 13.495, 1.59]], "Sb": [[12.754, 7.213, 11.492], [8.998, 10.541, 10.901], [3.47, 3.637, 9.31], [5.56, 2.108, 1.169], [13.274, 6.911, 7.307], [5.011, 5.008, 0.807], [5.625, 11.262, 9.335], [7.88, 2.993, 11.12], [2.727, 11.125, 7.162], [10.145, 2.436, 3.29], [11.842, 7.496, 2.564], [13.955, 3.556, 10.774], [4.129, 0.736, 11.86], [10.107, 11.986, 1.93], [6.36, 11.139, 5.357], [9.225, 6.584, 0.482], [7.43, 9.694, 0.419], [2.739, 11.269, 0.752], [2.37, 0.191, 2.82], [9.842, 0.161, 7.814]], "Te": [[6.876, 0.72, 12.583], [7.503, 9.964, 7.715], [4.57, 1.101, 8.578], [0.205, 6.348, 2.168], [12.901, 11.414, 6.667], [4.825, 12.486, 2.238], [4.073, 8.772, 1.021], [4.125, 12.141, 12.286], [4.294, 2.036, 3.818], [2.968, 5.329, 5.172], [9.708, 2.403, 0.181], [6.456, 9.46, 11.438], [9.971, 10.265, 13.583], [9.976, 3.789, 6.11], [11.515, 5.521, 9.525], [0.367, 2.447, 3.165], [2.959, 1.71, 0.107], [7.123, 5.55, 13.257], [8.649, 9.789, 2.994]]}}, "structure_relaxed_by_dft": {"cubic_cell_side_angstrom": 14.317, "positions_angstrom": {"Ge": [[6.69, 12.473, 0.209], [9.32, 6.03, 4.787], [11.295, 1.587, 12.542], [9.73, 7.428, 8.551], [11.942, 12.983, 8.571], [5.939, 6.53, 10.201], [7.705, 2.46, 6.657], [11.349, 4.617, 0.436], [12.91, 13.149, 11.424], [6.668, 5.856, 7.185], [0.949, 4.554, 6.74], [1.544, 7.311, 4.207], [13.899, 10.694, 3.98], [0.501, 1.287, 5.586], [7.091, 1.629, 8.958], [1.427, 9.179, 11.296], [8.199, 5.504, 2.629], [2.646, 3.96, 2.913], [8.504, 13.197, 5.839], [3.215, 9.005, 3.579], [1.884, 11.619, 11.002], [12.382, 13.263, 4.934], [1.967, 6.873, 13.334]], "S": [[11.459, 13.712, 13.018], [1.864, 13.922, 5.459], [4.562, 9.076, 5.304], [13.167, 0.23, 9.705], [13.343, 5.019, 5.78], [7.669, 7.233, 5.747], [1.781, 12.724, 9.069], [7.47, 0.872, 5.099], [14.278, 5.648, 12.199], [1.93, 10.883, 3.387], [14.072, 8.694, 9.841], [5.998, 6.072, 2.764], [4.726, 12.525, 6.797], [0.479, 12.657, 12.473], [9.917, 8.368, 10.671], [12.607, 0.957, 5.951], [0.983, 5.918, 8.481], [0.49, 8.435, 5.775], [3.064, 7.684, 11.385], [11.081, 7.491, 4.941], [10.251, 1.915, 10.606], [12.649, 9.789, 2.242], [2.049, 2.862, 11.101], [13.432, 2.249, 12.691], [4.864, 6.714, 8.055], [8.021, 5.633, 8.977], [3.764, 9.764, 8.958], [10.252, 13.328, 4.208], [13.533, 12.913, 3.087], [7.856, 13.823, 9.067], [1.158, 2.447, 7.398], [11.987, 11.466, 10.264], [6.046, 3.929, 6.221], [0.609, 8.841, 13.359], [5.215, 4.286, 10.937], [7.894, 3.302, 2.922], [11.462, 4.395, 2.819], [8.291, 13.549, 1.48]], "Sb": [[12.636, 7.433, 11.479], [9.012, 10.665, 10.973], [3.525, 3.729, 9.297], [5.672, 2.032, 1.185], [13.307, 6.964, 7.355], [5.08, 4.954, 0.771], [5.644, 11.321, 9.375], [7.958, 3.021, 11.11], [2.684, 11.167, 7.275], [10.15, 2.44, 3.402], [11.906, 7.509, 2.574], [14.048, 3.642, 10.725], [4.092, 0.641, 11.891], [10.133, 12.0, 1.9], [6.273, 11.104, 5.364], [9.31, 6.562, 0.499], [7.34, 9.735, 0.435], [2.744, 11.268, 0.833], [2.362, 0.162, 2.892], [9.861, 0.154, 7.785]], "Te": [[6.842, 0.762, 12.608], [7.519, 9.966, 7.738], [4.554, 1.146, 8.595], [0.216, 6.369, 2.198], [12.98, 11.447, 6.689], [4.831, 12.524, 2.263], [4.12, 8.784, 1.097], [4.106, 12.116, 12.402], [4.324, 1.974, 3.843], [2.991, 5.35, 5.265], [9.787, 2.443, 0.138], [6.506, 9.542, 11.509], [9.971, 10.246, 13.647], [9.986, 3.81, 6.167], [11.488, 5.571, 9.644], [0.381, 2.474, 3.262], [3.047, 1.653, 0.154], [7.12, 5.718, 13.277], [8.57, 9.905, 3.04]]}}, "run_times": ["melt and quench on a learned NEP in LAMMPS, and an anneal on PET-MAD-S 1.6, 6 runs (100 atoms): 1,411 to 1,464 s each on 4 vCPUs (AMD EPYC).", "r²SCAN+rVV10 relaxation in VASP, 6 runs (100 atoms): 407 to 2,114 s each on 16 vCPUs (AMD EPYC, Intel Xeon).", "r²SCAN response to a field in VASP, 4 runs (100 atoms): 1,486 to 2,414 s each on 16 vCPUs (AMD EPYC, Intel Xeon).", "r²SCAN+rVV10 force constants in VASP, 4 runs (100 atoms): 407 to 925 s each on 16 vCPUs (AMD EPYC, Intel Xeon).", "r²SCAN+rVV10 elastic constants in VASP, 6 runs (100 atoms): 751 to 1,863 s each on 16 vCPUs (AMD EPYC, Intel Xeon).", "HSE06 levels in VASP, 4 runs (100 atoms): 161 to 401 s each on 16 vCPUs (AMD EPYC, Intel Xeon).", "r²SCAN optical spectrum in VASP, 4 runs (100 atoms): 466 to 956 s each on 16 vCPUs (AMD EPYC, Intel Xeon)."]}